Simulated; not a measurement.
{"formula": "BaMg4Si2", "space_group": "Cmmm", "property": "orbital make-up of the electronic states", "method": {"name": "r²SCAN, with Löwdin's projections of the states", "program": "our DFT code", "known_error": "In our tests on 61 crystals, our DFT code and VASP agreed within 0.05 eV on a centre and 1 point on a share nine times in ten, but another choice of orbitals often changes a share by 10 to 60% of itself, and typically moves a centre by 0.1 eV, or by 0.3 for an early metal's d and 0.7 for a metal's p."}, "notes": ["Our DFT code projects the states on free atoms' orbitals, made orthogonal by Löwdin's method, and our own script averages over energy, so counts and shares are approximate.", "A shell's centre is the mean energy of the middle 80% of its filled states, over all its element's atoms, and its marks are the means around their 10% and 90% points. Its count includes its share of the bonds, so a formally empty shell has one too.", "Energies are from the Fermi level, and states are counted down to −17 eV. A shell may have gaps between its marks, so its centre is a mean and needn't be a level. Weight in a distant band can pull a mark far out, and the centre too.", "Densities of states are of both spins, and are converged to about 5%, except beside narrow peaks and in dips. Those at the Fermi level are averaged over about 0.1 eV, so beside a steep edge they take in its tail.", "The empty d shell of Ba is projected on for the shares, and not for the counts.", "The d shell of Ba is wide enough to take in part of the neighbours' states, so its weight at the Fermi level can be too high.", "These states are calculated without spin–orbit coupling, which would split Ba 5p."], "caution": "Some of these results are doubtful; see the notes after them.", "values": {"filled_shells": {"Ba 5p": {"electrons_per_atom": 6.0, "centre_eV": -13.52, "lower_mark_eV": -13.7, "upper_mark_eV": -12.7}, "Si 3p": {"electrons_per_atom": 4.0, "centre_eV": -2.31, "lower_mark_eV": -5.2, "upper_mark_eV": -0.7}}, "states_at_the_fermi_level_per_eV_per_atom": 0.28, "mean_states_per_eV_per_atom_in_ranges_from_the_fermi_level": {"−1.5 to 0 eV": 0.41, "−0.3 to 0 eV": 0.28, "0 to 0.3 eV": 0.3, "0 to 1.5 eV": 0.32}, "shares_at_the_fermi_level_percent": {"Si 3p": 27, "Ba 5d": 21, "the rest": 52}, "states_at_the_fermi_level_per_eV_per_atom_of_its_element": {"Ba 5d": 0.41, "Si 3p": 0.26}}, "structure": {"cell": {"a": 4.554, "b": 15.951, "c": 4.566}, "sites": [["Ba", "2a", 0, 0, 0], ["Mg", "4i", 0, 0.3204, 0], ["Mg", "4j", 0, 0.1768, 0.5], ["Si", "4j", 0, 0.4209, 0.5]], "relaxed_in": "r²SCAN", "starting_structure": "a calculated one from the Alexandria database"}, "ground_state": {"method": "r²SCAN", "program": "our DFT code", "energy_above_hull_meV_per_atom": 35, "magnetic_order": "none"}, "notes_on_the_results": {"notes": ["Within 1.5 eV of the Fermi level the density of states, per eV and atom and averaged over about 0.1 eV, is highest (0.66) at the lower end of that range. Within 1.5 eV of the Fermi level it is lowest (0.23) at +0.40 eV.", "The rest of the states lies in shells that aren't named, such as most elements' outer s, or in no orbital, as between the atoms. At the Fermi level it is so large that the named shells are a poor description. Most metals' empty p shells aren't projected on, so their neighbours' counts and shares take in part of that weight."]}, "run_times": {"this_property": ["Our DFT code, r²SCAN single point with density of states, 2 runs (7 atoms, 8×8×8 k-mesh, 15×15×15 k-mesh for the density of states): 19 to 27 s each on 16 vCPUs (AMD EPYC).", "Of these, the runs added for the analysis of the shells (methods run: r²SCAN) used 5.1 vCPU-minutes.", "Of these, the runs added for the analysis of the Fermi level (methods run: r²SCAN) used 7.2 vCPU-minutes.", "A calculation may also rest on runs that weren't added for it."]}}